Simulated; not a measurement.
{"formula": "La2RhCu3As4", "space_group": "P-4m2", "property": "electric field gradients and quadrupole couplings", "method": {"name": "r²SCAN", "program": "dft", "known_error": "In our tests on 74 crystals, 83 quadrupole couplings of various elements lay typically 10% from the measured ones, and within 25% four times in five, though small ones can be far off."}, "notes": ["The gradients are for atoms at rest. Vzz is the tensor's principal value of largest size. A coupling is the size of eQVzz/h, for the isotope's tabulated quadrupole moment Q (Stone, IAEA, INDC(NDS)-0833, 2021). A site's number counts its element's sites in the structure's order."], "caution": "Some of these results are doubtful; see the notes after them.", "values": {"sites": {"La": {"Vzz_1e21_V_per_m2": 2.01, "asymmetry": 0.23, "isotope": "139La", "quadrupole_coupling_size_MHz": 9.99, "highest_NQR_line_MHz": 2.13}, "Rh": {"Vzz_1e21_V_per_m2": 1.58, "asymmetry": 0.0}, "Cu1": {"Vzz_1e21_V_per_m2": 1.21, "asymmetry": 0.0, "Vzz_axis": "along c", "isotope": "63Cu", "quadrupole_coupling_size_MHz": 6.42, "highest_NQR_line_MHz": 3.21}, "Cu2": {"Vzz_1e21_V_per_m2": -0.81, "asymmetry": 0.25, "Vzz_axis": "along c (towards a neighbouring As)", "isotope": "63Cu", "quadrupole_coupling_size_MHz": 4.29, "highest_NQR_line_MHz": 2.16}, "As1": {"Vzz_1e21_V_per_m2": -15.4, "asymmetry": 0.0, "isotope": "75As", "quadrupole_coupling_size_MHz": 116, "highest_NQR_line_MHz": 58.0}, "As2": {"Vzz_1e21_V_per_m2": -14.9, "asymmetry": 0.0, "isotope": "75As", "quadrupole_coupling_size_MHz": 112, "highest_NQR_line_MHz": 56.0}, "As3": {"Vzz_1e21_V_per_m2": -2.77, "asymmetry": 0.32, "isotope": "75As", "quadrupole_coupling_size_MHz": 20.8, "highest_NQR_line_MHz": 10.6}}}, "structure": {"cell": {"a": 4.367, "c": 9.673}, "sites": [["La", "2g", 0, 0.5, 0.2474], ["Rh", "1a", 0, 0, 0], ["Cu", "1b", 0.5, 0.5, 0], ["Cu", "2g", 0, 0.5, 0.6206], ["As", "1c", 0.5, 0.5, 0.5], ["As", "1d", 0, 0, 0.5], ["As", "2g", 0, 0.5, 0.8705]], "relaxed_in": "r²SCAN", "starting_structure": "a calculated one from the Alexandria database"}, "ground_state": {"method": "r²SCAN", "program": "dft", "energy_above_hull_meV_per_atom": 120, "magnetic_order": "none"}, "notes_on_the_results": {"notes": ["At Cu2, a coarser mesh of k-points changes the gradient by 8%.", "By Löwdin's projections, Cu1's d orbitals hold 9.73 electrons, and dxy + dx²−y² − (dxz + dyz)/2 − dz² is +0.02, with z along the axis of Vzz; Cu2's d orbitals hold 9.69 electrons, and dxy + dx²−y² − (dxz + dyz)/2 − dz² is 0.00, with z along the axis of Vzz. These counts move charge from anions to cations, so they compare only between sites with like neighbours, and to about 0.03 electron. A positive imbalance makes Vzz more positive, but uneven p orbitals, which aren't counted, often outweigh it.", "At La, Rh, As1, As2 and As3, a coarser mesh of k-points may change the gradient by up to a quarter, or by 0.04 × 10²¹ V/m² where it is small."]}, "run_times": {"this_property": ["r²SCAN single point with electric field gradients (10 atoms, 2,028 k-points): 41 s on 16 vCPUs (AMD EPYC).", "r²SCAN single point with electric field gradients (10 atoms, 1,024 k-points): 93 s on 4 vCPUs (Intel Xeon).", "r²SCAN single point (10 atoms, 486 k-points): 51 s on 4 vCPUs (AMD EPYC).", "Together these used 21 vCPU-minutes."]}}